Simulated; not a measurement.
{"formula": "TlHoS2", "space_group": "R-3m", "property": "Seebeck coefficient against doping and temperature", "of": {"carriers": "electrons"}, "method": {"name": "Boltzmann equation at a constant relaxation time, on HSE06's bands without spin–orbit coupling, as our own script fitted them to its levels and r²SCAN's", "program": "Our DFT code and BoltzTraP2 26.3.1", "known_error": "In our only tests with gaps over 1 eV in r²SCAN, on three oxides and TiCoSb, whose gaps reach 2.2 eV, it fell short of all 14 measured coefficients, typically by a third. Those tests were with spin–orbit coupling."}, "notes": ["BoltzTraP2 interpolated the bands from 223 k-points that symmetry leaves distinct, and misses further points near the edges by about 1 meV.", "Each mass is that of one parabolic band with as many electrons and the same conductivity or Seebeck coefficient.", "The values without an axis are for grains of all orientations side by side.", "While one sign of carrier conducts, the coefficient depends on how the relaxation time changes with energy, and not on its length. The second set of values has scattering in proportion to the density of states, which in doped crystals missed measurements by more, nearly always falling short, and sometimes had the wrong sign.", "Doping only moves the Fermi level in the static crystal's bands, which is crude at 10²¹ per cm³. Phonon drag and polarons are left out, and whether the crystal can be so doped or so heated isn't calculated.", "The remaining notes are on the crystal's structure and ground state.", "Ho is calculated as trivalent, with its 4f electrons held in the core, so their moment and levels are left out. Its PAW file is pslibrary's, regenerated with an added f projector that was set by agreement with VASP.", "The gap in r²SCAN+rVV10 is typically 20 to 30% too narrow, by our tests.", "With spin–orbit coupling a gap in r²SCAN+rVV10 is usually too narrow, so it needn't be nearer the real one than the gap without.", "The ground state's values with spin–orbit coupling are our DFT code's without it, plus the changes that VASP finds in r²SCAN, since our DFT code can't add it with our PAW files that hold 4f electrons in the core."], "caution": "Some of these results are doubtful; see the notes after them.", "structure": {"cell": {"a": 3.963, "c": 22.383}, "sites": [["Tl", "3a", 0, 0, 0], ["Ho", "3b", 0, 0, 0.5], ["S", "6c", 0, 0, 0.233]], "relaxed_in": "r²SCAN+rVV10", "starting_structure": "a calculated one from the Materials Project"}, "values": {"net_doping_per_cm3": [1e+18, 1e+19, 1e+20, 1e+21], "seebeck_coefficient_microvolt_per_K": {"300 K": [-585, -387, -196, -53], "600 K": [-668, -470, -274, -102], "900 K": [-720, -522, -325, -145]}, "seebeck_coefficient_with_scattering_by_density_of_states_microvolt_per_K": {"300 K": [-547, -350, -166, -38], "600 K": [-631, -434, -239, -65], "900 K": [-673, -475, -278, -89]}, "seebeck_coefficient_by_axis_microvolt_per_K": {"a": {"300 K": [-591, -394, -202, -58], "600 K": [-677, -479, -283, -113], "900 K": [-735, -536, -340, -163]}, "c": {"300 K": [-577, -379, -188, -46], "600 K": [-656, -458, -262, -83], "900 K": [-696, -498, -300, -110]}}, "conductivity_over_relaxation_time_1e18_per_ohm_m_s": {"300 K": [0.032, 0.32, 3.3, 36], "600 K": [0.034, 0.34, 3.4, 36], "900 K": [0.034, 0.34, 3.4, 34]}, "conductivity_over_relaxation_time_by_axis_1e18_per_ohm_m_s": {"a": {"300 K": [0.026, 0.26, 2.7, 33], "600 K": [0.029, 0.29, 3.0, 34], "900 K": [0.031, 0.31, 3.2, 34]}, "c": {"300 K": [0.044, 0.44, 4.3, 43], "600 K": [0.043, 0.43, 4.3, 40], "900 K": [0.04, 0.4, 4.0, 35]}}, "fermi_level_above_the_conduction_band_bottom_eV": {"300 K": [-0.11, -0.05, 0.02, 0.19], "600 K": [-0.27, -0.15, -0.03, 0.18], "900 K": [-0.46, -0.28, -0.09, 0.16]}, "conductivity_mass_in_electron_masses": {"300 K": [0.88, 0.88, 0.87, 0.78], "600 K": [0.84, 0.83, 0.83, 0.79], "900 K": [0.82, 0.82, 0.82, 0.82]}, "seebeck_mass_in_electron_masses": {"300 K": [2.0, 2.0, 2.0, 1.8], "600 K": [1.9, 1.9, 1.9, 1.8], "900 K": [1.9, 1.9, 1.9, 1.9]}, "highest_power_factor_over_relaxation_time_1e10_W_per_m_K2_s": {"300 K": 14, "600 K": 38, "900 K": 72}, "doping_at_that_power_factor_per_cm3": {"300 K": 2e+20, "600 K": 6e+20, "900 K": 1e+21}, "seebeck_coefficient_at_that_power_factor_microvolt_per_K": {"300 K": -131, "600 K": -134, "900 K": -145}, "gap_of_these_bands_eV": 1.99}, "ground_state": {"method": "r²SCAN+rVV10", "program": "our DFT code", "energy_above_hull_meV_per_atom": 0, "magnetic_order_without_4f_moments": "none"}, "notes_on_the_results": {"notes": ["The bands are r²SCAN's, corrected by a fit to HSE06's own levels at 58 k-points. Near the edges the fit misses a point that is left out of it by about 2 meV, on average.", "The bands have a gap of 1.99 eV, against a gap of 1.70 eV in r²SCAN. The 4f electrons of Ho are held in the core. That leaves out their moments, which would scatter the carriers, and their levels, which may lie in the gap and trap them.", "Within 0.3 eV of their bottom, the conduction bands have minima at the zone-boundary point k = (0, 0.5, 1) (3 valleys). Here k is in the reciprocal axes of the conventional cell. Valleys with a barrier of under 15 meV between them count as one.", "These bands leave out spin–orbit coupling, which our DFT code can't give with the PAW files that we made to hold 4f in the core. It would change the coefficient wherever it splits or moves a band's edge. In VASP's r²SCAN, the bands have a gap of 1.59 eV with it, and a gap of 1.71 eV without.", "The highest power factor is sought among the dopings of 10¹⁷ to 10²¹ per cm³ that give the coefficient the carriers' own sign, and leave the Fermi level within 0.5 eV of the gap. At 900 K it is still rising at one of those limits.", "The remaining notes are on the crystal's structure and ground state.", "The ground state's band edges weren't searched for again with spin–orbit coupling, so its gap with that may be too wide."]}, "run_times": {"this_property": ["Our DFT code, r²SCAN single point, 2 runs (4 atoms): 6 s (100 k-points) and 7 s (400 k-points) on 4 vCPUs (AMD EPYC).", "Our DFT code, r²SCAN single point with band energies, 10 runs (4 atoms, 100 k-points): from 5 s (bands at 54 k-points) to 9 s (bands at 128 k-points) on 4 vCPUs (AMD EPYC), summing to 64 s.", "Gaussian-process model of a hybrid's correction to the bands, 3 runs: 1 s each on 4 vCPUs (Intel Xeon), summing to 3 s.", "Our DFT code, HSE06 single point with band energies, 2 runs (4 atoms, 50 k-points, light settings): 44 s (bands at 20 k-points) and 67 s (bands at 28 k-points) on 16 vCPUs (AMD EPYC).", "BoltzTraP2, band interpolation and Boltzmann transport (4 atoms, 3 bands, 223 irreducible k-points): 12 s on 4 vCPUs (Intel Xeon).", "BoltzTraP2, band interpolation and search for valleys (4 atoms, 3 bands, 223 irreducible k-points): 11 s on 4 vCPUs (Intel Xeon).", "Together these used 36 vCPU-minutes."]}}